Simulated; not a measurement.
{"material": "amorphous Mg₃₈Al₃₁Si₂₀Na₁₁ oxide", "nominal_atomic_percent": {"Al": 13.48, "Mg": 16.52, "Na": 4.78, "O": 56.52, "Si": 8.7}, "how_its_cells_were_made": "The learned potential PET-MAD-S 1.6 cooled 6 melts of about 99 atoms (starting temperature 3600 to 4100 K) at 79 to 91 K/ps, with its pressure corrected to DFT's, to 45% of their starting temperature, and then to 300 K in a few ps. VASP, in r²SCAN+rVV10 without spin, then relaxed each glass's atoms and volume at 0 K. Springs kept the hot anions from pairing. So fast a quench leaves more disorder than a real glass has, and the composition may really crystallise or unmix.", "cell": "Number 4 of 6. One cell's values scatter about the glass's.", "atoms_in_the_cell": {"Al": 13, "Mg": 17, "Na": 5, "O": 57, "Si": 9}, "structure": {"method": "A learned potential's quench, last relaxed in r²SCAN+rVV10 by our DFT code.", "cubic_cell_side_angstrom": 10.611, "positions_angstrom": {"Al": [[0.59, 2.91, 2.48], [1.97, 4.82, 5.48], [6.83, 4.77, 6.16], [1.13, 2.12, 5.47], [8.09, 5.31, 3.33], [4.43, 5.74, 6.77], [3.72, 7.13, 10.36], [6.0, 7.46, 4.45], [6.88, 10.44, 3.49], [6.95, 1.62, 5.62], [5.51, 5.11, 9.15], [2.54, 5.67, 8.63], [9.37, 3.72, 5.45]], "Mg": [[4.08, 2.87, 6.95], [9.03, 4.63, 0.55], [4.65, 5.02, 3.94], [6.93, 2.97, 2.55], [6.66, 0.19, 0.17], [10.08, 9.72, 10.24], [9.26, 9.42, 5.1], [0.53, 5.81, 3.35], [6.14, 6.27, 1.54], [0.92, 7.56, 7.34], [1.71, 4.46, 0.68], [5.42, 0.55, 8.22], [6.68, 9.38, 6.28], [3.19, 7.43, 3.78], [3.95, 8.45, 7.17], [4.2, 0.49, 4.69], [0.06, 0.14, 2.77]], "Na": [[10.25, 3.94, 8.34], [1.82, 0.3, 8.07], [7.25, 7.56, 9.07], [4.05, 9.94, 1.77], [8.99, 1.36, 7.83]], "O": [[8.27, 9.38, 0.27], [0.52, 9.45, 1.32], [2.43, 3.21, 5.94], [5.89, 9.37, 4.47], [2.21, 0.71, 5.75], [8.82, 3.2, 9.85], [7.47, 4.83, 1.77], [2.32, 3.32, 2.22], [2.2, 0.82, 10.44], [0.31, 4.65, 4.99], [4.98, 6.91, 3.06], [10.06, 7.74, 6.11], [2.49, 5.91, 6.77], [4.05, 2.53, 0.53], [0.58, 6.94, 0.51], [1.1, 3.19, 9.95], [0.14, 1.63, 1.31], [10.29, 2.52, 6.4], [6.41, 9.83, 1.89], [2.05, 8.97, 6.66], [6.19, 5.76, 7.6], [1.43, 7.47, 2.88], [8.65, 5.36, 6.26], [4.99, 3.65, 2.67], [5.31, 1.29, 6.25], [7.17, 1.95, 0.91], [2.87, 5.6, 10.4], [0.03, 4.49, 1.87], [6.71, 1.48, 3.88], [3.32, 7.36, 8.66], [9.0, 6.15, 9.91], [7.57, 7.45, 2.15], [10.45, 8.29, 8.96], [8.58, 3.7, 3.85], [4.01, 4.68, 8.25], [10.52, 0.76, 9.37], [2.92, 8.22, 0.86], [7.98, 0.16, 5.9], [7.65, 7.83, 5.45], [0.48, 1.87, 3.85], [9.3, 6.46, 3.92], [7.59, 3.14, 6.23], [5.56, 9.3, 7.77], [4.7, 7.2, 5.75], [5.41, 6.51, 10.33], [7.07, 1.25, 9.07], [6.26, 3.73, 9.71], [5.02, 4.34, 5.82], [8.58, 9.8, 3.07], [3.11, 9.37, 4.3], [3.87, 1.24, 2.93], [2.73, 5.53, 4.11], [3.78, 1.7, 8.52], [0.75, 5.94, 8.65], [4.77, 0.13, 10.26], [0.43, 9.83, 4.53], [6.72, 5.66, 4.47]], "Si": [[8.95, 6.78, 5.49], [0.76, 1.68, 10.39], [3.71, 1.34, 10.1], [7.36, 2.58, 10.02], [10.41, 6.84, 9.68], [3.82, 2.64, 2.16], [1.87, 9.79, 5.25], [7.84, 8.96, 1.77], [1.37, 8.07, 1.41]]}}, "density": {"method": "The volume that VASP's r²SCAN+rVV10 gave after the learned potential's quench.", "known_error": "It was 4% from the measured density (root mean square) in 45 oxide glasses and dense films.", "g_per_cm3": 2.84}, "thermal_conductivity": {"method": "Calculated by the harmonic theory of Allen and Feldman, in r²SCAN+rVV10 without spin, by our plane-wave PAW DFT code. That relaxed the cell's atoms again at its volume, to 0.003 eV/Å, and found its force constants by perturbation theory, at 500 eV and Γ. They were interpolated to 4×4×4 wavevectors, with the long-ranged forces of the Born charges. A mode's diffusivity sums its couplings to the others by the heat flux, and we gave that sum's delta function a Gaussian's standard deviation of 1.4 meV, which is four spacings of the lower half of the modes. The modes have Bose–Einstein statistics, and the structure is frozen at every temperature. Anharmonicity, the long free paths of sound waves, any electrons' heat and a film's interfaces are left out.", "known_error": "It usually reads low, and it failed its check on films. For about 55 bulk oxide glasses at room temperature, it gave a median 0.8 of the measured value, and 0.65 to 1.1 for eight in ten. About a quarter of those were measured as diffusivities, which we multiplied by our own heat capacities. For 19 oxide and nitride films the median was 0.8 too, but that range was 0.5 to 1.6, and it predicted the changes between one laboratory's films no better than assuming none. In–Zn and In–Ga–Zn oxides read 0.45 to 0.75, and no oxide of Hf or Zr could be checked. Other temperatures are nearly unchecked, and the cold values can be much lower still, as Si₃N₄'s was at 100 K.", "at_300_k_w_per_m_k": 1.09, "along_x_y_and_z_at_300_k_w_per_m_k": [1.09, 1.09, 1.08], "by_temperature_w_per_m_k": {"100 K": 0.498, "150 K": 0.73, "200 K": 0.893, "250 K": 1.01, "300 K": 1.09, "400 K": 1.19, "500 K": 1.24, "600 K": 1.28}}, "dielectric_response": {"method": "Perturbation theory in r²SCAN+rVV10 by our DFT code, on a shifted 2×2×2 mesh, with the ions' part from the harmonic modes at Γ. One soft mode can dominate that part in a cell.", "known_error": "These weren't themselves checked against measurements. In 356 oxide cells both constants were a median 2% above those of a method in VASP, whose static constant erred by about 25% against measured oxides. That one was 1.6 to 1.8 times too high for five of nine films with much La or Zr, and only 0.4 to 0.6 of the four highest measured constants, those of Nb₂O₅, SrTa₂O₆, LaLuO₃ and a bismuth borate.", "electronic_dielectric_constant": 2.61, "static_dielectric_constant": 7.93, "mean_born_charges_e": {"Al": 2.58, "Mg": 1.96, "Na": 1.11, "O": -1.73, "Si": 2.93}}, "run_times": ["r²SCAN+rVV10 relaxation, perturbation theory with a field and Allen–Feldman sums in our DFT code (101 atoms): 455 s on 16 vCPUs (AMD EPYC)."]}